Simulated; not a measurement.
{"property": "core-level binding energies and their shifts (XPS)", "surface": "Si₀.₅Ge₀.₅(100)-(2×1), with one Cl on each dimer atom", "species": "GaMe3 (trimethylgallium), after a reaction on the surface. It is split into C2H6ClGa (with Cl from the slab, bonded to the surface's Cl) and CH3 (bonded to the surface's Ge). Within the adsorbate 1 Ga–C bond opened. Within the slab 1 Ge–Cl bond opened.", "structure_from": "r²SCAN+rVV10 in our DFT code relaxed it, after a search with a learned potential. That search was for the whole adsorbate and met this product on the way, so other products may lie lower, and the barrier to it wasn't calculated. In that functional it lies at -1.34 eV from the clean slab and the free adsorbate.", "series": ["Core levels of the products of the adsorption of the compounds MMe3 on Si₀.₅Ge₀.₅(100)-(2×1), with one Cl on each dimer atom, changing the central atom M", "Core levels of the products of the adsorption of GaMe3 on the Cl-ended (100) faces of Si and Ge, changing the share of Ge", "Core levels of the products of the adsorption of GaMe3 on Si₀.₅Ge₀.₅(100), changing how the surface is ended"], "slab": "The slab was cut from the bulk crystal, with 7 atomic layers and an H-capped back. The lowest 2 layers and their H are held. Here its cell has 28 Si, 28 Ge, 25 H, 8 Cl, Ga and 3 C in all, on 1.22 nm², which makes 0.82 of the added species per nm². The alloy is one random arrangement, with each layer half Ge and every dimer Si–Ge, whereas Ge gathers at a real face.", "definition": "A binding energy is the energy that takes one electron out of that atom's core shell, with the other electrons relaxed and the nuclei held, as in the main line of an X-ray photoelectron spectrum (XPS). It counts from the clean face's vacuum level, with the substrate's own lines held where they are on the clean face, as spectra are aligned in practice. A measured spectrum counts from the sample's Fermi level, and so lies several eV lower, so it's the distances between the lines here, the substrate's included, that compare with one. A shift is this line less the other, so that a positive one is a higher binding energy. Its initial-state part is the change in the depth of the shell's Kohn–Sham level without a hole, and its final-state part is the rest, which is negative where the hole is better screened. Satellites, multiplets and vibrations are left out.", "method": "Plane-wave PAW DFT in VASP 6.6.1, in r²SCAN, HSE06 and PBEsol, all on that one structure, with a cutoff of 450 eV, real-space projectors, Gaussian smearing of 0.05 eV, a shifted 2×2 mesh, and the Coulomb kernel cut off across the vacuum. The PAW files are Si_GW, Ge_d, H, Cl_GW, Ga_d and C. Each energy is the difference of two self-consistent total energies, with and without the hole (ΔSCF). The hole is spherical and has no spin, and the rest of the core is frozen. The runs have no spin. The electron leaves the slab. Our own classical correction turns the thin slab, with a hole in every cell, into a thick solid with one hole. It treats the hole as a charge in a layered dielectric (after Komsa and Pasquarello, Phys. Rev. Lett. 110, 095505, 2013), whose permittivity is the slab's own answer to a field in r²SCAN. With a hole the bands' fillings are held, with few or no empty bands, so VASP's warnings of too few bands and of their order are expected. The energy is minimised until a step gains under 3 meV, or for at most 16 steps (twice, if those still gain over 30), in PBEsol from the ground state's orbitals, and then in each other functional from the last one's. That aims at the state which grows out of the ground state, though where the hole pulls an empty level down, electrons can drift into it. Ge's 3d shell is in the valence, so a hole in its 3p shell stands in for one in 3d. HSE06 took one point of that mesh, plus r²SCAN's change from there to the whole mesh. Charges are Bader's, from critic2, and count the hole's own. They're only a rough guide to a shift, since a hole makes its atom's basin swell, and the border between two atoms of one element moves easily. So a species' gain of Bader electrons overstates what the hole draws from the slab, most of all where its atom is bonded to the surface. A bond here is a distance within about 0.4 Å of the sum of two covalent radii.", "scale": "The calculation gives only differences, so each functional is made to match one measured line of each element, which no shift depends on: Ga 2p3/2 at 1116.4 eV from the Fermi level in gallium (as given by the X-Ray Data Booklet), with HSE06 made to match r²SCAN on GaMe3 gas instead; C 1s at 290.84 eV in CH4 gas (as given by Wang and Chong, 2025); Ge 3d5/2 at 36.85 eV in GeH4 gas (our estimate from the unresolved doublet's 36.9 eV in Perry and Jolly, 1973, on a later calibration); Cl 2p3/2 at 207.39 eV in HCl gas (as given by Beach, 1985); Si 2p3/2 at 107.1 eV in SiH4 gas (our estimate from the 107.3 eV that Ozaki et al., 2016 give for Si 2p, which we take for the doublet's centre). ", "known_errors": "Our lab check was on bare and ended faces of Si, Ge, diamond and SiC, small organic molecules on Si and Ge, and bare III–V faces. r²SCAN missed 31 measured shifts between two lines of one element in one sample by 0.12 eV on average, or 25% of their mean size (HSE06 by 0.12 eV and PBEsol by 0.14 eV), and by 0.6 at most, and had the right sign in 24 of the 25 of 0.2 eV or more. It missed 6 distances between lines of unlike elements by 0.17 eV on average, or 0.06% (HSE06 by 0.16 eV and PBEsol by 0.24 eV), and by 0.3 at most. In a change of those from one species or surface to another it missed by 0.23 eV, or 25% of the changes' mean size. That met our own marks. It had no case like this one, with such a species on this sort of substrate, so these values' errors may be larger. The scale of Ga is set in a metallic crystal, and carries over to other materials less well. On such scales r²SCAN's binding energies of gases were off from measurements by -0.1 to +0.1 eV for Sn, -1.2 to -0.3 eV for Ti, -1.1 to -0.3 eV for Cr, +0.3 to +0.4 eV for Fe and +0.2 to +0.9 eV for Co (at most 0.3%), and no other element was tested. A distance between such a line and another element's has that error too, and shifts between like compounds should be surer. On the molecules by which we chose the PAW files, r²SCAN's shifts differed on average from those of all-electron PySCF, whose whole core relaxes, by 0.04 eV for Ga (2%; 4 molecules; 0.29 eV in the final-state part alone), 0.05 eV for C (1%; 10 molecules; 0.03 eV in the final-state part alone), 0.04 eV for Ge (1%; 5 molecules; 0.10 eV in the final-state part alone), 0.09 eV for Cl (3%; 7 molecules; 0.03 eV in the final-state part alone) and 0.18 eV for Si (7%; 6 molecules; 0.11 eV in the final-state part alone). In tests on a few insulators and semiconductors, a line moved by 0.03 eV on average and 0.16 at most with the holes twice as far apart, at the same coverage (21 holes, in PBEsol); by 0.03 eV on average and 0.10 at most with a thicker slab (9 holes, in PBEsol); by 0.01 eV on average and 0.08 at most with a finer k-mesh (15 holes, in PBEsol); by 0.03 eV on average and 0.13 at most with a cutoff of 600 eV and exact projectors (9 holes, in r²SCAN). Between our thin slabs of one compound, the distance of the substrate's own lines from each other varies by up to about 0.4 eV (0.7 in SrTiO₃). No shift of a surface species from a free molecule was checked against measurements, and such a one also has the error of the face's vacuum level. The lines are for this coverage, and include the field of the species in the other cells. In three PBEsol tests outside metals, a quarter of the coverage moved a line by 0.14 to 0.37 eV, or 14 to 27% of the species' change to the vacuum level. A line also depends on its structure: bonds 0.02 Å shorter moved one molecule's Hf 4f by 0.22 eV.", "substrate": {"about": "Its own lines are of a hole on one atom near the clean slab's middle, which is only 6 Å under its outermost atoms, moved by their initial-state shifts to the mean of that element's atoms there.", "binding_energy_eV": {"Si 2p3/2": {"r²SCAN": 105.31, "HSE06": 105.43, "PBEsol": 105.36}, "Ge 3d5/2": {"r²SCAN": 34.98, "HSE06": 35.11, "PBEsol": 34.96}}, "standard_deviation_of_those_atoms'_levels_in_r²SCAN_eV": {"Si": 0.14, "Ge": 0.1}, "electronic_permittivity_in_the_slab's_middle_in_r²SCAN": 12.5, "change_of_the_vacuum_level_from_the_clean_face's_in_r²SCAN_eV": -0.7}, "lines": [{"line": "Ga 2p3/2", "atom": "Ga1", "which_is": "Ga in C2H6Ga, bonded to 2 C, and to 2 Cl of the surface", "atoms_like_it_with_itself": 1, "bond_lengths_ang": {"C": [1.94, 1.95], "surface Cl": [2.27, 2.54]}, "height_over_the_clean_face's_outermost_heavy_atom_ang": 1.3, "binding_energy_eV": {"r²SCAN": 1123.0, "HSE06": 1123.05, "PBEsol": 1122.79}, "shifts": [{"from": "free GaMe3's Ga bonded to 3 C", "eV": {"r²SCAN": -0.15, "HSE06": -0.11, "PBEsol": -0.28}, "initial-state_part_in_r²SCAN_eV": 1.46, "final-state_part_in_r²SCAN_eV": -1.61}], "in_r²SCAN": {"bader_charge_without_and_with_the_hole_e": [1.34, 1.6], "species'_gain_of_bader_electrons_with_the_hole": 0.33, "correction_for_the_hole's_images_already_included_eV": 2.98}}, {"line": "C 1s", "atom": "C2", "which_is": "C in CH3, bonded to 3 H, and to Ge of the surface", "atoms_like_it_with_itself": 1, "bond_lengths_ang": {"H": [1.09, 1.09, 1.09], "surface Ge": [1.96]}, "height_over_the_clean_face's_outermost_heavy_atom_ang": -0.1, "binding_energy_eV": {"r²SCAN": 289.4, "HSE06": 289.44, "PBEsol": 289.37}, "shifts": [{"from": "free GaMe3's C bonded to 3 H and Ga", "eV": {"r²SCAN": -0.18, "HSE06": -0.15, "PBEsol": -0.31}, "initial-state_part_in_r²SCAN_eV": 1.88, "final-state_part_in_r²SCAN_eV": -2.06}], "in_r²SCAN": {"bader_charge_without_and_with_the_hole_e": [-0.39, -1.23], "species'_gain_of_bader_electrons_with_the_hole": 0.47, "correction_for_the_hole's_images_already_included_eV": 2.67}}, {"line": "C 1s", "atom": "C3", "which_is": "C in C2H6Ga, bonded to 3 H and Ga", "atoms_like_it_with_itself": 2, "bond_lengths_ang": {"H": [1.09, 1.09, 1.09], "Ga": [1.94]}, "height_over_the_clean_face's_outermost_heavy_atom_ang": 1.8, "binding_energy_eV": {"r²SCAN": 289.1, "HSE06": 289.12, "PBEsol": 289.13}, "shifts": [{"from": "free GaMe3's C bonded to 3 H and Ga", "eV": {"r²SCAN": -0.48, "HSE06": -0.47, "PBEsol": -0.55}, "initial-state_part_in_r²SCAN_eV": 1.04, "final-state_part_in_r²SCAN_eV": -1.52}], "in_r²SCAN": {"bader_charge_without_and_with_the_hole_e": [-0.39, -1.21], "species'_gain_of_bader_electrons_with_the_hole": 0.18, "range_of_the_like_atoms'_initial-state_shifts_from_this_one_eV": [0.0, 0.05], "correction_for_the_hole's_images_already_included_eV": 3.09}}, {"line": "Ge 3d5/2", "atom": "Ge4", "which_is": "surface Ge bonded to 3 Si, and to C of the species", "atoms_like_it_with_itself": 1, "bond_lengths_ang": {"Si": [2.4, 2.42, 2.45], "species C": [1.96]}, "height_over_the_clean_face's_outermost_heavy_atom_ang": -2.0, "binding_energy_eV": {"r²SCAN": 35.04, "HSE06": 35.16, "PBEsol": 35.02}, "shifts": [{"from": "the substrate's own line", "eV": {"r²SCAN": 0.05, "HSE06": 0.05, "PBEsol": 0.05}, "initial-state_part_in_r²SCAN_eV": -0.16, "final-state_part_in_r²SCAN_eV": 0.21}], "in_r²SCAN": {"bader_charge_without_and_with_the_hole_e": [0.22, -0.45], "correction_for_the_hole's_images_already_included_eV": 2.49}}, {"line": "Cl 2p3/2", "atom": "Cl5", "which_is": "surface Cl bonded to Ga of the species", "atoms_like_it_with_itself": 1, "bond_lengths_ang": {"species Ga": [2.27]}, "height_over_the_clean_face's_outermost_heavy_atom_ang": -0.7, "binding_energy_eV": {"r²SCAN": 203.81, "HSE06": 203.82, "PBEsol": 203.79}, "in_r²SCAN": {"bader_charge_without_and_with_the_hole_e": [-0.67, 0.0], "correction_for_the_hole's_images_already_included_eV": 2.75}}, {"line": "Cl 2p3/2", "atom": "Cl6", "which_is": "surface Cl bonded to Ge, and to Ga of the species", "atoms_like_it_with_itself": 1, "bond_lengths_ang": {"Ge": [2.26], "species Ga": [2.54]}, "height_over_the_clean_face's_outermost_heavy_atom_ang": 0.2, "binding_energy_eV": {"r²SCAN": 204.78, "HSE06": 204.81, "PBEsol": 204.7}, "in_r²SCAN": {"bader_charge_without_and_with_the_hole_e": [-0.56, 0.04], "correction_for_the_hole's_images_already_included_eV": 2.71}}], "agreement_of_the_functionals": {"shifts_whose_sign_they_agree_on": 3, "shifts_whose_sign_they_disagree_on": 0, "other_shifts_within_0.1_eV_of_zero_in_one_or_more": 1, "their_mean_span": "0.10 eV, or 48% of the shifts' mean size"}, "clean_face's_top_atoms'_binding_energies_in_r²SCAN_eV": ["Cl bonded to Ge, 0.1 Å deep: 204.16", "Ge bonded to Cl, 2 Ge and Si, 2.0 Å deep: 35.53", "Cl bonded to Si, 0.1 Å deep: 204.76", "Ge bonded to Cl, 2 Si and Ge, 2.1 Å deep: 35.53", "Ge bonded to Cl and 3 Si, 2.1 Å deep: 35.52"], "structure": {"about": "In Å, with z along the outward normal. The atoms with lines are numbered, and the rest of the species and the slab's nearest atoms follow.", "cell_ang": [[11.067, 0.0, 0.0], [0.0, 11.067, 0.0], [0.0, 0.0, 25.0]], "atoms": ["Ga1 0.00 0.00 0.00", "C2 -0.46 -4.43 -1.37", "C3 1.73 0.75 0.47", "Ge4 0.03 -4.70 -3.24", "Cl5 -0.18 -1.08 -1.99", "Cl6 -0.81 2.12 -1.13", "H 1.54 1.61 1.12", "H 2.28 1.09 -0.40", "H 2.34 0.04 1.03", "H 0.38 -3.95 -0.86", "H -1.34 -3.80 -1.30", "H -0.66 -5.41 -0.92", "C -1.48 -0.51 1.16", "H -1.64 -1.59 1.12", "H -1.25 -0.22 2.19", "H -2.40 -0.01 0.85", "Ge -1.09 2.03 -3.37", "Si 1.02 -2.87 -4.44", "Si -1.75 -5.57 -4.64", "Si 1.78 -6.41 -3.34", "Cl 2.97 -1.60 -1.34", "Cl -3.57 -1.53 -1.38", "Cl 5.07 1.39 -1.35", "Cl -3.35 -6.70 -1.55", "Cl 2.33 -6.96 -1.43", "Ge -1.93 0.00 -4.45", "Si -2.81 -7.28 -3.44", "Si 2.91 -1.96 -3.37"]}, "run_times": ["the ground state of a slab in VASP, in PBEsol and then r²SCAN, with its answer to a field (93 atoms): 1,088 s on 16 vCPUs (AMD EPYC).", "the ground state of a slab in VASP, in PBEsol and then r²SCAN and then HSE06 (93 atoms): 1,550 s on 16 vCPUs (AMD EPYC).", "a core hole of a slab in VASP, in PBEsol and then r²SCAN, 6 runs (93 atoms): 447 to 658 s each on 16 vCPUs (AMD EPYC, Intel Xeon).", "a core hole of a slab in VASP, in PBEsol and then r²SCAN and then HSE06, 6 runs (93 atoms): 852 to 1,596 s each on 16 vCPUs (AMD EPYC, Intel Xeon)."]}